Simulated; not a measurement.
{"formula": "Ge3F8", "space_group": "P2_1/c", "property": "surface energy and band edges", "of": {"face": "(0 1 0)", "termination": "2 F, with GeF at 0.53 Å beneath it as cut"}, "method": {"name": "r²SCAN+rVV10 on a slab, with HSE06 for the band edges that are marked so", "program": "dft", "known_error": "In our tests on ten faces, ionisation energies were on average 0.4 eV off in HSE06 and 0.8 in r²SCAN, and up to 1.1 and 1.7 too low (MgO), and seven faces' affinities 0.3 and 0.4 eV off on average, and up to 0.9 and 1.2; the surface energy is untested."}, "notes": ["The cut parts groups that share a corner in the crystal, and leaves the bridging F on only one of them. Such a face may bond again in a way that wasn't found, and lie much lower.", "The band edges are the crystal's own, and leave out the face's states in the gap.", "Layers, chains or molecules can stay where the learned potential left them, with forces under the limit, so the outer atoms' moves are unsure.", "The cut breaks 7.0 Ge–F (1.86 to 1.98 Å) bonds per nm², for the two new faces together.", "The slab is bare and stoichiometric. A learned potential (PET-OMat) chose its cut and starting positions, from which r²SCAN+rVV10 relaxed it, with its middle held. A reconstruction may have been missed.", "The remaining notes are on the crystal's structure and ground state.", "The gap of a halide in r²SCAN+rVV10 is typically 25 to 35% too narrow, by our tests."], "caution": "Some of these results are doubtful; see the notes after them.", "values": {"surface_energy_J_per_m2": 0.44, "ionisation_energy_eV": 8.46, "electron_affinity_eV": 3.45, "ionisation_energy_hse06_eV": 8.95, "electron_affinity_hse06_eV": 3.08, "gap_at_face_eV": 4.78, "filled_surface_states_above_valence_top_eV": 0.24, "tensile_surface_stress_averaged_over_directions_N_per_m": -0.4, "outer_atoms_move_out_from_slab_middle_A": {"F": {"least": 0.08, "greatest": 0.53}}}, "structure": {"cell": {"a": 4.86, "b": 5.038, "c": 12.606, "beta": 111.89}, "sites": [["Ge", "2a", 0, 0, 0], ["Ge", "4e", 0.3748, 0.0926, 0.3317], ["F", "4e", 0.0159, 0.5602, 0.3623], ["F", "4e", 0.219, 0.6952, 0.0584], ["F", "4e", 0.3317, 0.1867, 0.0375], ["F", "4e", 0.4127, 0.0799, 0.752]], "relaxed_in": "r²SCAN+rVV10", "starting_structure": "a calculated one from the Materials Project", "slab": {"atoms": 88, "thickness_A": 20.2, "surface_cell": {"a": 4.86, "b": 11.7, "gamma": 90.8}}}, "ground_state": {"method": "r²SCAN+rVV10", "program": "dft", "energy_above_hull_meV_per_atom": 0, "magnetic_order": "none"}, "notes_on_the_results": {"notes": ["Relaxing moves F atoms by up to 1.2 Å, so the values are of a face that has rearranged, and may no longer end as it was cut.", "Another cut of this face, which the learned potential puts about as low or lower, wasn't calculated to the end or failed a check."]}, "run_times": {"this_property": ["The learned potential PET-OMat, first guess at the structure, which DFT may not use (22 atoms): 12 s on 4 vCPUs (AMD EPYC).", "The learned potential PET-OMat, screening and relaxations of candidate slabs, 4 runs: from 2.2 min (at most 128 atoms, 1 face) to 11 min (at most 128 atoms, 15 faces) on 16 vCPUs (AMD EPYC), summing to 24 min.", "r²SCAN+rVV10 relaxation in a fixed cell, 7 runs (8 k-points, cell with vacuum): from 52 s (66 atoms, 9 steps) to 2.1 min (66 atoms, 21 steps) on 16 vCPUs (AMD EPYC), summing to 11 min.", "r²SCAN+rVV10 single point, 11 runs: from 5 s (22 atoms, 60 k-points) to 56 s (110 atoms, 8 k-points, cell with vacuum) on 16 vCPUs (AMD EPYC), summing to 5.1 min.", "r²SCAN+rVV10 single point, 2 runs (22 atoms): 13 s (50 k-points) and 14 s (48 k-points) on 4 vCPUs (AMD EPYC).", "r²SCAN+rVV10 single point with band energies, 3 runs (cell with vacuum): from 1.7 min (110 atoms, 8 k-points, bands at 18 k-points) to 2.0 min (110 atoms, 10 k-points, bands at 22 k-points) on 16 vCPUs (AMD EPYC), summing to 5.3 min.", "r²SCAN+rVV10 single point with band energies, 2 runs (22 atoms, bands at 1 k-point): 9 s (18 k-points) and 11 s (24 k-points) on 4 vCPUs (AMD EPYC).", "HSE06 single point with band energies (22 atoms, 18 k-points, bands at 5 k-points): 25 s on 16 vCPUs (AMD EPYC).", "HSE06 single point, 3 runs (66 atoms, cell with vacuum): from 54 s (3 k-points) to 2.4 min (6 k-points) on 16 vCPUs (AMD EPYC), summing to 4.5 min.", "Together these used 14 vCPU-hours.", "These runs were for 4 cuts of its faces together."]}}